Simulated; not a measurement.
{"title": "Co-reactant's ligand exchange, on α-cristobalite SiO₂(101) with 4.9 single silanols per nm²: first SiH₃(NiPr₂) binds at O–H and loses NiPr₂ as HNiPr₂; and in this step H₂O₂ replaces the grafted group's H with OOH, releasing H₂", "sort": "co-reactant's ligand exchange", "process": "Steps of this sort occur in a co-reactant's half-cycle of atomic layer deposition. These molecules and this surface are one of many combinations that were calculated for comparison, and need not be a working process.", "equation": "O–SiH₃* + H₂O₂ → O–SiH₂(OOH)* + H₂", "notation": "A star marks what is bound to the surface. The atoms before a grafted atom count the surface's hydrogens that its ligands have taken, and it may be bonded to more. NiPr₂ is diisopropylamido.", "surface": "α-cristobalite SiO₂(101) with 4.9 single silanols per nm², carrying the product of O–H* + SiH₃(NiPr₂) → O–SiH₃* + HNiPr₂. Its Si atom is bonded to one O of the face's own", "molecules": ["SiH₃(NiPr₂), (diisopropylamino)silane (DIPAS)", "H₂O₂, hydrogen peroxide", "H₂, hydrogen"], "series": [{"series": "on α-cristobalite SiO₂(101) with 4.9 single silanols per nm²: first SiH₃(NiPr₂) binds at O–H and loses NiPr₂ as HNiPr₂; and in this step HY replaces the grafted group's H with Y, releasing H₂", "what_changes": "the molecule HY", "here": "H₂O₂"}], "method": {"slab": "The slab was cut from the bulk crystal, with two sheets of tetrahedra. Its lowest layers are held at the bulk's places, and their cut bonds are capped with H. Its top was annealed with the learned potential PET-MAD-S 1.6, and r²SCAN+rVV10 then chose among several forms. The cell has r²SCAN+rVV10's own lattice constants. For this record DFT relaxed all but the 40 held atoms of the slab's 115 (Si₃₃H₁₈O₆₄), in a periodic cell of 12.86 by 12.86 Å at 99° (1.63 nm²) that is 25 Å high.", "dft": "Plane-wave PAW DFT in our DFT code, with a cutoff of 540 eV (around which the plane waves fade out), the Γ point alone, Gaussian smearing of 0.01 eV and a dipole correction. Each gas is one molecule in a box, at the same cutoff. Structures were converged on r²SCAN+rVV10's own forces, to 0.03 eV/Å unless a doubt says otherwise, by our optimiser, in which a learned potential only chooses the next point. Each energy is then a single point with a search for lower electronic states, magnetic ones included. The values in HSE06-D3(BJ), rev-vdW-DF2, RPBE and ωB97M-V are such single points on r²SCAN+rVV10's structures, and not those methods' own minima or saddles. RPBE has no dispersion term, so can put a state that dispersion binds, as it does a large adsorbed molecule, far too high.", "search": "Paths were searched with the potential PET-MAD (PET-MAD-S 1.6, learned from r²SCAN without spin), with D3(BJ) added. From 8 choices of reacting atoms it relaxed 209 poses with the bonds half made, tried to climb from 32 of them to saddles, and drove the bonds from 20 other starts, and found 50 paths, repeats included. The choices were of these sorts: at the grafted Si, with the molecule's hydrogen going straight to the H; at the grafted Si, with the molecule's proton passed on by an OH bonded to one Si. A second learned potential made 186 further searches for saddles and relaxed 200 poses of the adsorbed gas. The path that is given began as the second potential's proposal. 10 of the lowest paths were then tried in DFT. The record gives one that runs downhill from the gas if there is one, and otherwise the lowest, preferring those without side reactions. Each saddle has a negative curvature in DFT, and was followed down on both sides. A lower path, or another reaction altogether, may exist. Any barrier between the gas and the path's start wasn't searched for in DFT.", "clusters": "A value “on a cluster” is the slab's in ωB97M-V, plus the named method's less ωB97M-V's on H6O3Si, which is cut from each structure around the reacting atoms, with H on its 1 cut bonds. A gas is its own cluster. Those runs are our DFT code's, all-electron and scalar-relativistic, with the functionals in x2c-TZVPPall with added diffuse functions, and with no counterpoise correction. CCSD(T) is on restricted Hartree–Fock orbitals, with a frozen core and frozen natural orbitals, in x2c-TZVPPall, and MP2 adds the step to x2c-QZVPPall with diffuse functions, without extrapolating. Whatever the cluster leaves out, such as most of a molecule's binding by dispersion, stays the hybrid's. As a test of the cut, the change from r²SCAN+rVV10 to ωB97M-V in the barrier differs by 0.01 eV between cluster and slab, or 1% of that value.", "zero_point_terms": "They are harmonic, from the vibrations of 9 atoms at and around the reacting bonds, with all the others held. Each is for r²SCAN+rVV10's own states, and needn't suit a method whose value is between others.", "warnings": "The optimiser's points go through the program's interface for dynamics, which can warn of a trajectory's energy whenever the search jumps to an unrelated structure. A real change of electronic state at a given structure shows against its single point, and is then listed as a doubt."}, "known_errors": ["This sort of step missed our check against measurements. Against 4 measured apparent activation energies, of silanes with silica's OH and of water with Al–CH₃, with zero-point terms added, r²SCAN+rVV10 was off by 0.27 eV on average (31% of their mean size), and too low in 2. On the same structures the error was 0.26 eV (30%) in HSE06-D3(BJ), 0.28 eV (33%) in rev-vdW-DF2, 0.48 eV (56%) in RPBE. Of 5 differences over 0.3 eV between those cases, r²SCAN+rVV10 had the right sign in 3, and was off by 0.45 eV (55%) on average. One reference was measured in supercritical CO₂, and one is our slope through two measured rates. No barrier of a metal precursor, or on a nitride, was checked. As a rough test of energies, one molecule's ligand exchanges in r²SCAN+rVV10 released this share of a whole cycle's measured heat, which includes the film's condensation: 72% for Al₂O₃.", "In 97 random steps of this kind, searched with one potential, a second search with twice the tries found a path more than 0.1 eV lower, or one with no barrier, in 16, where barriers averaged 0.9 eV. Three slower ones hadn't ended, and neither search can find a mechanism that wasn't among its routes.", "On our structures, mostly of non-metals, VASP's single points repeated 133 of r²SCAN+rVV10's barriers to 0.008 eV on average (1% of their mean size), and 159 reaction energies to 0.012 eV (1%). A finer k-mesh moved such values by under 0.01 eV on average (under 1%), and by 0.17 eV at most.", "Energies are electronic ones, extrapolated to no smearing, with no zero-point, thermal or entropy terms and no spin–orbit coupling. They hold for this slab and coverage, and the slab's size wasn't varied for this case."], "doubts": ["Some of these results are doubtful; see the notes after them."], "reacting_bonds": {"site_and_mechanism": "at the grafted Si, with the molecule's hydrogen going straight to the H", "bonds_to_form": ["H118–H114", "Si112–O116"], "bonds_to_break": ["O116–H118", "Si112–H114"]}, "outcome": "One saddle was found on the path.", "values": [{"quantity": "barrier", "definition": "The energy of the saddle less that of the adsorbed complex. The path itself starts 0.15 eV above the latter, and no barrier between those two was calculated.", "eV": {"r²SCAN+rVV10": 1.2, "CCSD(T) on a cluster": 1.53, "HSE06-D3(BJ)": 1.34, "rev-vdW-DF2": 1.2, "RPBE": 1.45, "ωB97M-V": 1.45}, "agreement": "The slab's 4 methods with dispersion span 0.25 eV, or 21% of r²SCAN+rVV10's value.", "zero_point_term_to_add_eV": {"r²SCAN+rVV10": -0.11}}, {"quantity": "saddle's energy from the gas", "definition": "The energy of the saddle less that of the reactants apart. It's negative where the saddle lies below the gas's level.", "eV": {"r²SCAN+rVV10": 0.47, "CCSD(T) on a cluster": 0.88, "HSE06-D3(BJ)": 0.65, "rev-vdW-DF2": 0.52, "RPBE": 1.11, "ωB97M-V": 0.8}, "agreement": "The slab's 4 methods with dispersion agree on the sign, and span 0.33 eV, or 70% of r²SCAN+rVV10's value. RPBE, without dispersion, has the same sign as r²SCAN+rVV10.", "zero_point_term_to_add_eV": {"r²SCAN+rVV10": -0.03}}, {"quantity": "reverse barrier", "definition": "The energy of the saddle less that of the path's end.", "eV": {"r²SCAN+rVV10": 1.62, "CCSD(T) on a cluster": 1.94, "HSE06-D3(BJ)": 1.65, "rev-vdW-DF2": 1.59, "RPBE": 1.66, "ωB97M-V": 1.85}, "agreement": "The slab's 4 methods with dispersion span 0.26 eV, or 16% of r²SCAN+rVV10's value.", "zero_point_term_to_add_eV": {"r²SCAN+rVV10": 0.06}}, {"quantity": "adsorption energy", "definition": "The energy of the adsorbed complex less that of the reactants apart. It's negative where the gas binds, before it reacts. Only places near the reacting sites were searched.", "eV": {"r²SCAN+rVV10": -0.73, "CCSD(T) on a cluster": -0.65, "HSE06-D3(BJ)": -0.7, "rev-vdW-DF2": -0.69, "RPBE": -0.33, "ωB97M-V": -0.65}, "agreement": "The slab's 4 methods with dispersion agree on the sign, and span 0.08 eV, or 11% of r²SCAN+rVV10's value. RPBE, without dispersion, has the same sign as r²SCAN+rVV10.", "zero_point_term_to_add_eV": {"r²SCAN+rVV10": 0.08}}, {"quantity": "reaction energy", "definition": "The energy of the products apart less that of the reactants apart. It's negative where the step releases energy. The surface after was relaxed from this path's end, and may not be in its lowest form.", "eV": {"r²SCAN+rVV10": -1.07, "CCSD(T) on a cluster": -0.97, "HSE06-D3(BJ)": -0.9, "rev-vdW-DF2": -0.98, "RPBE": -0.59, "ωB97M-V": -0.95}, "agreement": "The slab's 4 methods with dispersion agree on the sign, and span 0.17 eV, or 16% of r²SCAN+rVV10's value. RPBE, without dispersion, has the same sign as r²SCAN+rVV10.", "zero_point_term_to_add_eV": {"r²SCAN+rVV10": -0.15}}, {"quantity": "reaction energy to the lowest product found", "definition": "The same equation's energy, to the lowest product of a separate search over sites and conformers, which a learned potential proposed and DFT relaxed. No path to that product was calculated. This case's series take this value. Its route or site, before it relaxed: at the grafted Si, with the molecule's hydrogen going straight to the H. In it Si112 is bonded to H115, H114, O98 and O116; O116 is bonded to O117 and Si112.", "eV": {"r²SCAN+rVV10": -1.32, "HSE06-D3(BJ)": -1.14, "rev-vdW-DF2": -1.25, "RPBE": -0.89, "ωB97M-V": -1.21}, "agreement": "The slab's 4 methods with dispersion agree on the sign, and span 0.18 eV, or 14% of r²SCAN+rVV10's value. RPBE, without dispersion, has the same sign as r²SCAN+rVV10."}, {"quantity": "reaction energy before anything leaves", "definition": "The energy of the path's end less that of the reactants apart.", "eV": {"r²SCAN+rVV10": -1.15, "CCSD(T) on a cluster": -1.06, "HSE06-D3(BJ)": -1.01, "rev-vdW-DF2": -1.07, "RPBE": -0.55, "ωB97M-V": -1.05}, "agreement": "The slab's 4 methods with dispersion agree on the sign, and span 0.14 eV, or 12% of r²SCAN+rVV10's value. RPBE, without dispersion, has the same sign as r²SCAN+rVV10.", "zero_point_term_to_add_eV": {"r²SCAN+rVV10": -0.09}}, {"quantity": "desorption energy of what leaves", "definition": "The energy of the products apart less that of the path's end. It includes the surface's relaxation afterwards, and no barrier to it was searched for.", "eV": {"r²SCAN+rVV10": 0.09, "CCSD(T) on a cluster": 0.1, "HSE06-D3(BJ)": 0.1, "rev-vdW-DF2": 0.09, "RPBE": -0.04, "ωB97M-V": 0.1}, "agreement": "The slab's 4 methods with dispersion agree on the sign, and span 0.01 eV. RPBE, without dispersion, has the opposite sign to r²SCAN+rVV10.", "zero_point_term_to_add_eV": {"r²SCAN+rVV10": -0.06}}], "rate_constants": {"about": "log₁₀ of rates in s⁻¹ over one saddle at one site, by harmonic transition-state theory. Each takes its method's energies, and r²SCAN+rVV10's quantum vibrations of the atoms that the zero-point terms cover, with those under 50 cm⁻¹ raised to that. The spread is that of the methods with dispersion. It isn't the whole error, since tunnelling, other paths, anharmonic motion and the other atoms' entropy are left out. None is given where a barrier is too low for the theory, or from a molecule that the method binds by under 3kT. They haven't been checked against measurements, and aren't rates of growth or etching.", "tables": [{"of": "From the gas over the saddle. It's for a free site and an ideal gas at 1 Torr, and holds while adsorbed molecules mostly desorb again. None is given where they would mostly fill the site.", "rates": [{"celsius": 100, "log10_per_second": {"r²SCAN+rVV10": -5.9, "CCSD(T) on a cluster": -11.4, "HSE06-D3(BJ)": -8.3, "rev-vdW-DF2": -6.6, "RPBE": -14.6, "ωB97M-V": -10.4}, "spread_in_decades": 5.5}, {"celsius": 200, "log10_per_second": {"r²SCAN+rVV10": -4.7, "CCSD(T) on a cluster": -9.1, "HSE06-D3(BJ)": -6.6, "rev-vdW-DF2": -5.3, "RPBE": -11.6, "ωB97M-V": -8.3}, "spread_in_decades": 4.4}, {"celsius": 300, "log10_per_second": {"r²SCAN+rVV10": -4.0, "CCSD(T) on a cluster": -7.6, "HSE06-D3(BJ)": -5.6, "rev-vdW-DF2": -4.4, "RPBE": -9.7, "ωB97M-V": -6.9}, "spread_in_decades": 3.6}, {"celsius": 400, "log10_per_second": {"r²SCAN+rVV10": -3.4, "CCSD(T) on a cluster": -6.5, "HSE06-D3(BJ)": -4.8, "rev-vdW-DF2": -3.8, "RPBE": -8.3, "ωB97M-V": -5.9}, "spread_in_decades": 3.1}]}, {"of": "From the adsorbed complex over the saddle. The molecule can desorb instead, so this doesn't rank gases by how readily they react.", "rates": [{"celsius": 100, "log10_per_second": {"r²SCAN+rVV10": -3.4, "CCSD(T) on a cluster": -7.9, "HSE06-D3(BJ)": -5.4, "rev-vdW-DF2": -3.5, "RPBE": -6.8, "ωB97M-V": -6.9}, "spread_in_decades": 4.5}, {"celsius": 200, "log10_per_second": {"r²SCAN+rVV10": -0.4, "CCSD(T) on a cluster": -4.0, "HSE06-D3(BJ)": -2.0, "rev-vdW-DF2": -0.5, "RPBE": -3.1, "ωB97M-V": -3.1}, "spread_in_decades": 3.6}, {"celsius": 300, "log10_per_second": {"r²SCAN+rVV10": 1.5, "CCSD(T) on a cluster": -1.4, "HSE06-D3(BJ)": 0.2, "rev-vdW-DF2": 1.5, "RPBE": -0.7, "ωB97M-V": -0.7}, "spread_in_decades": 2.9}, {"celsius": 400, "log10_per_second": {"r²SCAN+rVV10": 2.9, "CCSD(T) on a cluster": 0.4, "HSE06-D3(BJ)": 1.8, "rev-vdW-DF2": 2.9, "RPBE": 1.0, "ωB97M-V": 1.0}, "spread_in_decades": 2.5}]}]}, "states": {"about": "All of these are r²SCAN+rVV10's, unless a key names another method. An atom's number is its place in the cell, and a bonded neighbour is any atom within about 1.3 times the sum of the covalent radii, which at a saddle can be a mere contact. Energies count from the surface before the step, with any arriving gas far away. An imaginary wavenumber is from DFT's curvature along a direction that the optimiser's model gave, so its size is a lower limit. Stiff vibrations are the harmonic ones above 1300 cm⁻¹, of the atoms around the reacting bonds alone. A slab's gap and edges are those of the whole thin slab at its k-points, surface states and underside included, so they aren't the material's own. Where a molecule has no bound empty level, its LUMO is a state of its box. The dipole is the whole cell's, and is positive where its positive end is on top.", "in_order": [{"state": "the surface before the step", "is": "a minimum", "lengths_Å": {"Si112–H114": 1.48}, "stiff_vibrations_per_cm": [2198, 2236, 2249], "bonded_neighbours_Å": {"Si112": "H114 1.48, H115 1.48, H113 1.49, O98 1.63", "H114": "Si112 1.48"}, "bader_charges_e": {"Si112": 2.96, "H114": -0.69}, "gap_eV": {"r²SCAN+rVV10": 6.61, "HSE06-D3(BJ)": 7.53}, "band_edges_from_the_vacuum_eV": {"r²SCAN+rVV10": {"highest_filled": -8.12, "lowest_empty": -1.51}, "HSE06-D3(BJ)": {"highest_filled": -8.85, "lowest_empty": -1.31}}, "dipole_e_Å": 0.01}, {"state": "the arriving gas", "is": "a molecule of H₂O₂", "lengths_Å": {"O116–H118": 0.97}, "stiff_vibrations_per_cm": [1332, 1444, 3758, 3761], "bonded_neighbours_Å": {"O116": "H118 0.97, O117 1.45", "H118": "O116 0.97"}, "bader_charges_e": {"O116": -0.57, "H118": 0.57}, "homo_lumo_gap_eV": {"r²SCAN+rVV10": 5.92, "HSE06-D3(BJ)": 7.33}}, {"state": "the adsorbed complex", "is": "a minimum off the path, the lowest that was found with the gas whole, which may lie at another site", "energy_eV": -0.73, "lengths_Å": {"O116–H118": 0.97, "H119–O108": 1.66, "O116–H110": 1.79}, "stiff_vibrations_per_cm": [1359, 1566, 2204, 2220, 2248, 3232, 3754], "bonded_neighbours_Å": {"O108": "H111 0.97, Si84 1.65", "H110": "O107 0.97", "O116": "H118 0.97, O117 1.45", "H118": "O116 0.97", "H119": "O117 0.99"}, "bader_charges_e": {"O108": -1.44, "H110": 0.65, "O116": -0.6, "H118": 0.59, "H119": 0.64, "sum over the atoms from the gas": 0.01}, "gap_eV": {"r²SCAN+rVV10": 6.04, "HSE06-D3(BJ)": 7.5}, "dipole_e_Å": 0.32}, {"state": "the path's start", "is": "a minimum", "energy_eV": -0.58, "lengths_Å": {"H118–H114": 2.49, "Si112–O116": 3.88, "O116–H118": 0.97, "Si112–H114": 1.49}}, {"state": "the saddle", "is": "a saddle", "energy_eV": 0.47, "lengths_Å": {"H118–H114": 0.9, "Si112–O116": 2.78, "O116–H118": 1.35, "Si112–H114": 1.82}, "angles_deg": {"O116–H118–H114": 154, "Si112–H114–H118": 103, "H118–O116–Si112": 51, "H114–Si112–O116": 52}, "imaginary_wavenumber_per_cm": 572, "stiff_vibrations_per_cm": [1480, 1596, 2239, 2273, 2373, 2561], "bonded_neighbours_Å": {"Si112": "H115 1.47, H113 1.48, H114 1.82, O98 1.68, O117 1.79", "H114": "H118 0.90, Si112 1.82", "O116": "O117 1.45", "H118": "H114 0.90"}, "bader_charges_e": {"Si112": 2.99, "H114": -0.42, "O116": -0.51, "H118": 0.37}, "gap_eV": {"r²SCAN+rVV10": 5.4, "HSE06-D3(BJ)": 6.45}, "dipole_e_Å": 0.01, "other_bonds_since_the_reactants": "Si112–O117 formed"}, {"state": "the path's end", "is": "a minimum", "energy_eV": -1.15, "lengths_Å": {"H118–H114": 0.74, "Si112–O116": 1.67, "O116–H118": 3.34, "Si112–H114": 3.68}, "stiff_vibrations_per_cm": [1450, 2193, 2277, 3360, 4391], "bonded_neighbours_Å": {"Si112": "H115 1.47, H113 1.49, O98 1.61, O116 1.67", "H114": "H118 0.74", "O116": "O117 1.46, Si112 1.67", "H118": "H114 0.74"}, "bader_charges_e": {"Si112": 3.09, "H114": 0.01, "O116": -0.84, "H118": -0.01}, "gap_eV": {"r²SCAN+rVV10": 5.5, "HSE06-D3(BJ)": 7.06}, "dipole_e_Å": 0.05}, {"state": "the surface after the step", "is": "a minimum", "lengths_Å": {"Si112–O116": 1.67}, "stiff_vibrations_per_cm": [1456, 2194, 2275, 3347], "bonded_neighbours_Å": {"Si112": "H115 1.47, H113 1.49, O98 1.61, O116 1.67", "O116": "O117 1.46, Si112 1.67"}, "bader_charges_e": {"Si112": 3.09, "O116": -0.84}, "gap_eV": {"r²SCAN+rVV10": 5.52, "HSE06-D3(BJ)": 7.07}, "band_edges_from_the_vacuum_eV": {"r²SCAN+rVV10": {"highest_filled": -7.47, "lowest_empty": -1.95}, "HSE06-D3(BJ)": {"highest_filled": -8.46, "lowest_empty": -1.39}}, "dipole_e_Å": 0.05}, {"state": "the leaving gas", "is": "a molecule of H₂", "lengths_Å": {"H118–H114": 0.74}, "stiff_vibrations_per_cm": [4433], "bonded_neighbours_Å": {"H114": "H118 0.74", "H118": "H114 0.74"}, "bader_charges_e": {"H114": 0.0, "H118": 0.0}, "homo_lumo_gap_eV": {"r²SCAN+rVV10": 10.91, "HSE06-D3(BJ)": 11.49}}]}, "structures": {"about": "Positions in Å of the reacting groups and the atoms that hold them, with the vacuum along +z. The slab is periodic in its plane, so two bonded atoms may be printed a cell apart. The minima and saddles are r²SCAN+rVV10's.", "the path's start": "O98 1.31 11.20 13.83; Si112 0.65 10.93 15.31; H113 -0.63 11.67 15.40; H114 1.59 11.48 16.33; H115 0.42 9.49 15.55; O116 4.15 9.68 16.43; O117 3.47 9.59 15.15; H118 3.42 9.93 17.00; H119 3.80 10.42 14.73", "the saddle": "O98 1.37 11.18 13.86; Si112 1.55 10.37 15.32; H113 1.32 11.48 16.27; H114 2.14 9.49 16.80; H115 0.60 9.24 15.22; O116 4.04 9.22 15.76; O117 3.23 9.97 14.83; H118 2.97 9.25 16.58; H119 3.85 10.75 14.55", "the path's end": "O98 1.10 11.11 13.84; Si112 1.61 11.27 15.36; H113 2.41 12.53 15.42; H114 -0.97 8.70 14.81; H115 0.50 11.28 16.32; O116 2.56 10.00 15.87; O117 3.53 9.79 14.79; H118 -0.27 8.49 14.94; H119 4.17 10.54 14.88"}, "notes_on_the_results": {"doubts": ["Another proposed path, which might be lower, came to nothing in DFT. A fragment took another site first."]}, "run_times": ["search for the lowest product with the learned potential PET-MAD and D3(BJ), 2 runs (119 to 137 atoms): 534 to 696 s each on 16 vCPUs (AMD EPYC).", "first guesses at the step's saddles with the learned potential PET-MAD and D3(BJ), 2 runs (119 to 137 atoms): 339 to 506 s each on 16 vCPUs (AMD EPYC, Intel Xeon).", "relaxations with a learned potential, and not DFT, 3 runs (115 to 119 atoms): 14 to 57 s each on one shared H100.", "checks of the proposed structures with the learned potential PET-MAD and D3(BJ), 3 runs (119 to 137 atoms): 27 to 175 s each on 8 vCPUs (Intel Xeon).", "r²SCAN+rVV10 relaxation in our DFT code, with the learned potential PET-MAD choosing the steps, 16 runs (112 to 119 atoms): 25 to 153 s each on 16 vCPUs (AMD EPYC, Intel Xeon).", "r²SCAN+rVV10 single point in our DFT code, with a search for lower electronic states, 19 runs (112 to 119 atoms): 39 to 185 s each on 16 vCPUs (AMD EPYC, Intel Xeon).", "r²SCAN+rVV10 relaxation of a molecule in our DFT code, with the learned potential PET-MAD choosing the steps, 3 runs (2 to 25 atoms): 18 to 45 s each on 8 vCPUs (AMD EPYC, Intel Xeon).", "r²SCAN+rVV10 single point of a molecule in our DFT code, with a search for lower electronic states, 3 runs (2 to 25 atoms): 17 to 52 s each on 8 vCPUs (AMD EPYC, Intel Xeon).", "search for the step's paths with the learned potential PET-MAD and D3(BJ) (119 atoms): 3,816 s on 16 vCPUs (AMD EPYC).", "searches for saddles and their ends with a learned potential, and not DFT, 3 runs (119 atoms): 47 to 186 s each on one shared H100.", "turning groups about their bonds, with no energies: 2 s on 4 vCPUs (Intel Xeon).", "r²SCAN+rVV10 search for saddles and their ends in our DFT code, with the learned potential PET-MAD choosing the steps (119 atoms): 2,958 s on 16 vCPUs (AMD EPYC).", "rev-vdW-DF2 single point in our DFT code, with a search for lower electronic states, 2 runs (115 to 117 atoms): 32 to 55 s each on 16 vCPUs (AMD EPYC).", "RPBE single point in our DFT code, with a search for lower electronic states, 2 runs (115 to 117 atoms): 32 to 50 s each on 16 vCPUs (AMD EPYC, Intel Xeon 6975P-C).", "HSE06-D3(BJ) single point in our DFT code, with a search for lower electronic states (117 atoms): 17 s on one H100.", "ωB97M-V single point in our DFT code, with a search for lower electronic states (117 atoms): 25 s on one H100.", "rev-vdW-DF2 single point of a molecule in our DFT code, with a search for lower electronic states, 2 runs (2 to 4 atoms): 15 to 23 s each on 8 vCPUs (AMD EPYC, Intel Xeon).", "RPBE single point of a molecule in our DFT code, with a search for lower electronic states, 2 runs (2 to 4 atoms): 8 to 13 s each on 8 vCPUs (AMD EPYC, Intel Xeon).", "HSE06-D3(BJ) single point of a molecule in our DFT code, with a search for lower electronic states, 2 runs (2 to 4 atoms): 15 to 18 s each on 8 vCPUs (AMD EPYC, Intel Xeon).", "ωB97M-V single point of a molecule in our DFT code, with a search for lower electronic states, 2 runs (2 to 4 atoms): 37 to 72 s each on 8 vCPUs (AMD EPYC, Intel Xeon).", "HSE06-D3(BJ) single point in our DFT code, with a search for lower electronic states (115 atoms): 16 s on one H200.", "ωB97M-V single point in our DFT code, with a search for lower electronic states (115 atoms): 24 s on one H200.", "rev-vdW-DF2 single points on 4 structures in our DFT code, with a search for lower electronic states (119 atoms): 302 s on 16 vCPUs (Intel Xeon).", "RPBE single points on 4 structures in our DFT code, with a search for lower electronic states (119 atoms): 156 s on 16 vCPUs (AMD EPYC).", "HSE06-D3(BJ) single points on 4 structures in our DFT code, with a search for lower electronic states (119 atoms): 61 s on one H100.", "ωB97M-V single points on 4 structures in our DFT code, with a search for lower electronic states (119 atoms): 116 s on one H100.", "r²SCAN+rVV10 force constants by finite differences in our DFT code, 5 runs (115 to 119 atoms): 337 to 618 s each on 16 vCPUs (AMD EPYC, Intel Xeon).", "r²SCAN+rVV10 force constants by finite differences in our DFT code, 2 runs (2 to 4 atoms): 43 to 62 s each on 8 vCPUs (AMD EPYC, Intel Xeon).", "single points of a molecule or a capped cluster in HSE06-D3(BJ), ωB97M-V, r²SCAN+rVV10, in a triple-zeta basis, in our DFT code, 7 runs (2 to 10 atoms): 4 to 12 s each on 8 vCPUs (Intel Xeon).", "CCSD(T) of a molecule or a capped cluster in a triple-zeta basis, with MP2 in a quadruple-zeta one, in our DFT code, 7 runs (2 to 10 atoms): 3 to 48 s each on 8 vCPUs (Intel Xeon)."]}